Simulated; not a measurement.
{"series": "Guests put into the same voids of amorphous Ni₅₅W₄₅, in which only the guest changes", "guest": "Cu", "host": "amorphous Ni₅₅W₄₅", "what": "One extra Cu atom, put in turn into each cell's roomiest void and the roomiest that lies 4.5 Å or more from that, and the lowest way that was found out of the place in which it comes to rest. That can be the site of a host atom, which it has pushed away. These are single hops, often uphill or with neighbours moving too, and not a path across the film.", "method": "Plane-wave PAW DFT in our DFT code, in neutral cells at the host's own lattice, with a Gaussian smearing of 0.1 eV and no vibrational terms. r²SCAN relaxed the atoms to about 0.025 eV/Å, and ran climbing-image elastic bands to 0.06, at the one k-point (¼, ¼, ¼) and without the program's default test that a top has only one unstable direction. Its energies are single points with a search for lower electronic states, on a shifted 2×2×2 mesh, with a smooth cutoff centred on 510 eV, and are extrapolated to no smearing. PBEsol and RPBE have the same structures, scaled to the host's volume in that functional, with no relaxation or search of their own, so a very low barrier can come out negative. They start from r²SCAN's state, or for a foreign guest from V to Ni afresh, with a moment on it.", "search": "The learned potential PET-MAD-S 1.6 let the guest fall, up to six times, to any lower state that it found within 2 Å or behind a barrier under 0.3 eV. It then pulled it in up to 16 directions until it rested in a well 2 Å or more away, and relaxed up to six of those paths. r²SCAN ran up to four of the lowest. From r²SCAN's start, another learned potential then made bands to up to 32 points around the guest, and r²SCAN ran up to three of the lowest. Where r²SCAN met a lower start, both searches proposed again from there, for up to six rounds in all. r²SCAN's lowest band from the last start that moves the guest 1.8 Å or more is given, with any that ends in a well preferred. In 1 of the voids a like guest's result pointed to a much lower path or site, so its path, or its whole structure with this guest in its place, was tried too, with more rounds from any lower start. ", "definitions": "The solution energy is the cell's with the guest, less the host's and that of an atom of the guest's element. Where the host relaxed to a lower state once the guest was taken out, that state is the reference (host_settled_by_eV). The barrier is the path's top over its start, and the top over the element is the sum of those two. Any settling of the glass along the path counts in its top and end. An element's reference is its crystal, relaxed in each functional: face-centred cubic Cu. A rate is (kT/h) exp(−barrier/kT), with that prefactor assumed, for a guest that is already at the start. It ignores the hop back, and so is no rate of diffusion. Neighbours lie within 0.45 Å of the sum of the two covalent radii. Charges and volumes are Bader's, and are null where the program warned of unstable basins at or beside the guest, and for Be, whose charges proved erratic. Moments are Hirshfeld's, and in a host that is otherwise no magnet a small one on the cell alone may be an artefact. atoms_near lists those within 3.6 Å of the guest, by their x, y and z from it in Å. band is at the one k-point, and gives each image's distance of the guest from its start in Å, and its energy in eV. Of the other bands, an unfinished one was usually stopped as too high, so its top is no saddle, and one to no well ends under 0.05 eV below its top. band's_warnings are the program's own codes. estimated_change_at_a_relaxed_volume_eV comes from the pressures and the bulk modulus, and isn't included in any value.", "lab_check": "This missed its check. In 16 scored cases in glasses of metals alone, the main method's mean barrier was on average 48% from the measured activation energy of diffusion (Hahn et al., 1987; Dörner and Mehrer, 1991; Sharma et al., 1994; Faupel et al., 2003; Rigoni et al., 2024), and too low in all, where our mark was 20%. So these single hops' barriers and rates shouldn't be taken for those of long-range diffusion. Changes between guests in one glass were off by a mean of 0.18 eV, or 65% of their measured size, and 8 of the 8 over 0.3 eV had the right sign. Ag's mean barrier in CuZr was 32% over a doubtful measurement that we had set aside beforehand. No solution energy was checked.", "known_errors": "Sites differ, so in nitrides and carbides a case's mean solution energy has a standard error of about 0.24 eV (34% of its typical size), and its mean barrier one of 0.23 eV (18%). In other hosts those are 0.16 eV (26%) and 0.18 eV (16%). A missed path leaves a barrier too high, and a missed site leaves a solution energy too high and usually its barrier too low. A settling of the glass that no run exposed counts as binding, and leaves a solution energy too low. The later rounds of the search lowered the first round's top by over 0.1 eV in 161 of 791 voids. In 5% of hops the motion across the top is chiefly the host's, so the barrier of the guest's own step may differ. In 15 cases, a search twice as hard from another seed moved 90 solution energies by a mean of 0.24 eV (31% of their mean size): 22 down and 14 up by over 0.1 eV, and at worst by 2.0. It moved 88 barriers by a mean of 0.29 eV (22% of their mean size): 22 down and 24 up by over 0.1 eV, and at worst by 2.5. It moved those 15 cases' mean barriers by a mean of 0.16 eV (12% of their mean size). Going from the one k-point to the mesh moved 1309 barriers of voids and vacancies by a mean of 0.05 eV (5% of their mean size), and a 3×3×3 mesh then moved 16 voids' barriers by a mean of 0.02 eV (1% of their mean size). VASP's r²SCAN, on the same structures, differed from 23 barriers by a mean of 0.005 eV (0.5% of their mean size). The test of a top's order left 13 voids' barriers unchanged, 12 of them in metallic glasses. Three more, in trial cells of nitrides, gave no comparison, as the repeat found a lower start. No larger cell was tried.", "the_host": {"cells": "3 periodic cells with no surface, chosen from four or five for a low energy and no strong Bragg peak, though so small a cell can be partly ordered or demixed. Learned potentials quenched them from the melt (NEP89, under 1 GPa, at about 2 and 30 K/ps; PET-MAD-S 1.6 at about 60 K/ps). The learned PET-MAD-S 1.6 annealed each briefly and kept whichever of 520 or more local disturbances, swaps of unlike atoms among them, lowered it, and r²SCAN relaxed it to about zero stress. Such a glass can still settle further, and a deposited film can be more porous, less pure or crystalline.", "atoms_in_a_cell": {"Ni": 55, "W": 45}, "in_r²SCAN_without_spin": {"density_g_cm3": 14.75, "one_cell's_rough_bulk_modulus_GPa": 280, "states_at_the_Fermi_level_per_eV_and_atom": 0.85, "mean_Bader_charges_e": {"Ni": -0.38, "W": 0.46}}}, "over_the_voids": {"solution_energy_eV": {"count": 6, "mean": {"PBEsol": 0.15, "RPBE": 0.24}, "r²SCAN's_range": [-0.65, 1.15], "r²SCAN's_standard_error": 0.28, "methods'_agreement_beyond_0.05_eV": {"on_each_member's_sign": {"agree": 6, "disagree": 0}, "on_each_pair's_order": {"agree": 14, "disagree": 0, "too_close_to_tell": 1}}}, "barrier_eV": {"count": 6, "mean": {"PBEsol": 1.9, "RPBE": 1.73}, "r²SCAN's_range": [0.95], "r²SCAN's_standard_error": 0.38, "methods'_agreement_beyond_0.05_eV": {"on_each_member's_sign": {"agree": 6, "disagree": 0}, "on_each_pair's_order": {"agree": 12, "disagree": 0, "too_close_to_tell": 3}}}, "top_over_the_element_eV": {"count": 6, "mean": {"r²SCAN": 2.04, "PBEsol": 2.05, "RPBE": 1.97}, "r²SCAN's_range": [1.06], "r²SCAN's_standard_error": 0.27, "methods'_agreement_beyond_0.05_eV": {"on_each_member's_sign": {"agree": 6, "disagree": 0}, "on_each_pair's_order": {"agree": 13, "disagree": 0, "too_close_to_tell": 2}}}}, "voids": [{"cell": 1, "solution_energy_eV": {"r²SCAN": 0.3, "PBEsol": 0.27, "RPBE": 0.29}, "end_over_start_eV": {"PBEsol": -0.17, "RPBE": -0.07}, "log10_of_the_hop's_rate_per_s": {"100 °C": {"r²SCAN": -7.4, "PBEsol": -7.1, "RPBE": -5.9, "spread": 1.5}, "400 °C": {"r²SCAN": 1.9, "PBEsol": 2.1, "RPBE": 2.7, "spread": 0.8}}, "in_r²SCAN": {"start's_distance_from_the_void_Å": 0.8, "at_the_start": {"neighbours": {"Ni": {"count": 4, "shortest_Å": 2.23, "mean_Å": 2.42}, "W": {"count": 6, "shortest_Å": 2.39, "mean_Å": 2.66}}, "charge_e": -0.28, "volume_Å³": 11.2, "moment_μB": 0.0, "atoms_near": "Ni -1.32 1.73 -0.50; Ni -0.20 -1.31 1.98; W 0.49 -2.23 -0.71; Ni 2.38 -0.08 -0.57; W -0.72 1.24 2.14; Ni -1.95 -1.73 -0.42; W 1.32 2.29 0.27; W 0.86 1.41 -2.16; W -1.30 -0.17 -2.44; W 1.90 0.40 2.09; Ni -2.53 -0.42 1.58; Ni 2.29 -1.93 0.92; Ni 1.00 -1.38 -2.93; W -3.42 0.35 -0.62"}, "host_atoms_displaced_over_1_Å_at_the_start": {"Ni": 3, "W": 1}, "rise_in_the_cell's_pressure_on_insertion_GPa": 2.25, "estimated_change_at_a_relaxed_volume_eV": {"solution_energy": -0.08, "barrier": -0.04}, "at_the_top": {"neighbours": {"Ni": {"count": 5, "shortest_Å": 2.18, "mean_Å": 2.49}, "W": {"count": 5, "shortest_Å": 2.41, "mean_Å": 2.65}}, "charge_e": -0.39, "volume_Å³": 11.5, "moment_μB": 0.0}, "moving_most_across_the_top": "the guest", "at_the_end": {"neighbours": {"Ni": {"count": 4, "shortest_Å": 2.22, "mean_Å": 2.31}, "W": {"count": 7, "shortest_Å": 2.54, "mean_Å": 2.75}}, "charge_e": -0.27, "volume_Å³": 11.0, "moment_μB": 0.0, "cell's_moment_μB": 1.4}, "jump_Å": 2.2, "neighbours_left_behind": 5, "other_atoms_that_moved_over_1_Å": ["Ni 2.3"], "band": [[0.0, 0.0], [0.1, 0.15], [0.6, 0.49], [1.7, 0.22], [1.9, 0.08], [2.0, 0.75], [2.2, 1.38], [2.2, 0.91], [2.2, 0.73], [2.3, 0.27], [2.2, -0.07]], "other_bands'_tops_eV": ["1.55", "1.57", "1.61", "1.93", "1.65 (unfinished)"], "moved_with_spin": false, "rise_in_the_cell's_pressure_from_start_to_top_GPa": 0.6}}, {"cell": 1, "took_the_site_of_a_host_atom": "W", "solution_energy_eV": {"PBEsol": -0.33, "RPBE": -0.09}, "barrier_eV": {"r²SCAN": 3.0, "PBEsol": 3.09}, "top_over_the_element_eV": {"PBEsol": 2.76, "RPBE": 2.76}, "end_over_start_eV": {"r²SCAN": 0.12, "PBEsol": 0.11, "RPBE": 0.11}, "log10_of_the_hop's_rate_per_s": {"100 °C": {"r²SCAN": -27.6, "PBEsol": -28.8, "RPBE": -25.6, "spread": 3.2}, "400 °C": {"r²SCAN": -9.3, "PBEsol": -10.0, "RPBE": -8.2, "spread": 1.8}}, "in_r²SCAN": {"start's_distance_from_the_void_Å": 2.1, "at_the_start": {"neighbours": {"Ni": {"count": 4, "shortest_Å": 2.45, "mean_Å": 2.68}, "W": {"count": 8, "shortest_Å": 2.67, "mean_Å": 2.78}}, "charge_e": -0.25, "volume_Å³": 12.4, "moment_μB": 0.0, "atoms_near": "Ni -1.79 0.87 -1.43; Ni 1.62 -0.10 2.10; Ni -0.28 2.63 -0.31; W 2.29 -1.38 -0.09; W 0.08 1.85 1.96; W -2.36 -1.28 -0.29; W 0.05 -2.17 1.61; W 2.29 1.58 -0.07; W 0.50 1.50 -2.31; W -2.38 1.08 1.20; Ni -0.47 -0.78 -2.82; W -0.23 -2.68 -1.30; Ni -0.75 -0.27 2.98"}, "host_atoms_displaced_over_1_Å_at_the_start": {"Ni": 3, "W": 2}, "rise_in_the_cell's_pressure_on_insertion_GPa": 1.84, "estimated_change_at_a_relaxed_volume_eV": {"solution_energy": -0.05, "barrier": -0.13}, "at_the_top": {"neighbours": {"Ni": {"count": 3, "shortest_Å": 2.08, "mean_Å": 2.38}, "W": {"count": 6, "shortest_Å": 2.41, "mean_Å": 2.8}}, "charge_e": -0.25, "volume_Å³": 12.5, "moment_μB": 0.0}, "moving_most_across_the_top": "the guest", "at_the_end": {"neighbours": {"Ni": {"count": 7, "shortest_Å": 2.43, "mean_Å": 2.51}, "W": {"count": 5, "shortest_Å": 2.53, "mean_Å": 2.63}}, "charge_e": -0.23, "volume_Å³": 10.9, "moment_μB": 0.0}, "jump_Å": 2.44, "neighbours_left_behind": 6, "other_atoms_that_moved_over_1_Å": ["Ni 2.5"], "band": [[0.0, 0.0], [0.5, 0.33], [0.9, 1.47], [1.2, 2.48], [1.4, 2.63], [1.4, 2.26], [1.3, 2.37], [1.3, 3.07], [1.7, 2.25], [2.2, 0.46], [2.4, 0.12]], "other_bands'_tops_eV": ["3.89 (unfinished)", "4.07 (unfinished)", "4.18 (unfinished)", "4.21 (unfinished)"], "moved_with_spin": false, "rise_in_the_cell's_pressure_from_start_to_top_GPa": 1.61}}, {"cell": 2, "took_the_site_of_a_host_atom": "Ni", "solution_energy_eV": {"r²SCAN": -0.32, "PBEsol": -0.34, "RPBE": -0.19}, "barrier_eV": {"PBEsol": 3.13, "RPBE": 2.84}, "top_over_the_element_eV": {"PBEsol": 2.79, "RPBE": 2.65}, "end_over_start_eV": {"PBEsol": 2.94, "RPBE": 2.64}, "log10_of_the_hop's_rate_per_s": {"100 °C": {"r²SCAN": -28.6, "PBEsol": -29.4, "RPBE": -25.5, "spread": 3.9}, "400 °C": {"r²SCAN": -9.8, "PBEsol": -10.3, "RPBE": -8.1, "spread": 2.2}}, "in_r²SCAN": {"start's_distance_from_the_void_Å": 1.4, "at_the_start": {"neighbours": {"Ni": {"count": 5, "shortest_Å": 2.39, "mean_Å": 2.58}, "W": {"count": 8, "shortest_Å": 2.58, "mean_Å": 2.84}}, "charge_e": -0.17, "volume_Å³": 11.7, "moment_μB": 0.0}, "host_atoms_displaced_over_1_Å_at_the_start": {"Ni": 1}, "rise_in_the_cell's_pressure_on_insertion_GPa": 1.85, "estimated_change_at_a_relaxed_volume_eV": {"solution_energy": -0.05, "barrier": -0.1}, "at_the_top": {"neighbours": {"Ni": {"count": 7, "shortest_Å": 2.24, "mean_Å": 2.51}, "W": {"count": 4, "shortest_Å": 2.5, "mean_Å": 2.89}}, "charge_e": -0.07, "volume_Å³": 11.7, "moment_μB": 0.0, "atoms_near": "Ni -0.01 -0.24 2.23; Ni -0.73 -0.87 -1.94; Ni 0.75 1.47 -1.56; Ni -0.12 -2.29 0.18; W 0.08 2.37 0.79; Ni 1.90 -1.55 1.31; Ni -2.16 -1.30 1.33; Ni -1.84 1.96 -0.94; W -2.26 1.12 1.38; W 1.65 -1.65 -1.88; Ni -2.89 -0.31 -0.91; W 2.12 1.00 2.15; Ni -1.03 1.23 -3.11"}, "moving_most_across_the_top": "the guest", "at_the_end": {"neighbours": {"Ni": {"count": 7, "shortest_Å": 2.19, "mean_Å": 2.37}, "W": {"count": 3, "shortest_Å": 2.51, "mean_Å": 2.8}}, "charge_e": -0.14, "volume_Å³": 11.0, "moment_μB": 0.0}, "jump_Å": 2.35, "neighbours_left_behind": 8, "other_atoms_that_moved_over_1_Å": ["Ni 1.8", "W 1.6", "Ni 1.6", "W 1.5", "W 1.2", "W 1.0"], "band": [[0.0, 0.0], [0.1, 0.23], [0.2, 0.69], [0.2, 0.95], [0.3, 1.22], [0.3, 1.18], [0.8, 2.0], [1.6, 2.89], [2.4, 2.63]], "other_bands'_tops_eV": ["3.40", "3.28 (unfinished)", "3.40 (unfinished)", "4.13 (unfinished)", "4.13 (unfinished)"], "moved_with_spin": false, "rise_in_the_cell's_pressure_from_start_to_top_GPa": 1.38}}, {"cell": 2, "took_the_site_of_a_host_atom": "W", "solution_energy_eV": {"r²SCAN": -0.65, "PBEsol": -0.7, "RPBE": -0.48}, "barrier_eV": {"r²SCAN": 1.7, "PBEsol": 1.73, "RPBE": 1.42}, "top_over_the_element_eV": {"r²SCAN": 1.06, "PBEsol": 1.03, "RPBE": 0.93}, "end_over_start_eV": {"r²SCAN": -0.08, "PBEsol": -0.06, "RPBE": -0.08}, "log10_of_the_hop's_rate_per_s": {"100 °C": {"r²SCAN": -10.1, "PBEsol": -10.4, "RPBE": -6.2, "spread": 4.2}, "400 °C": {"r²SCAN": 0.4, "PBEsol": 0.2, "RPBE": 2.5, "spread": 2.3}}, "in_r²SCAN": {"start's_distance_from_the_void_Å": 3.7, "at_the_start": {"neighbours": {"Ni": {"count": 6, "shortest_Å": 2.36, "mean_Å": 2.46}, "W": {"count": 5, "shortest_Å": 2.51, "mean_Å": 2.71}}, "charge_e": -0.22, "volume_Å³": 11.6, "moment_μB": 0.0}, "host_atoms_displaced_over_1_Å_at_the_start": {"Ni": 1, "W": 2}, "rise_in_the_cell's_pressure_on_insertion_GPa": 1.61, "estimated_change_at_a_relaxed_volume_eV": {"solution_energy": -0.04, "barrier": -0.06}, "at_the_top": {"neighbours": {"Ni": {"count": 7, "shortest_Å": 2.28, "mean_Å": 2.56}, "W": {"count": 4, "shortest_Å": 2.48, "mean_Å": 2.67}}, "charge_e": -0.19, "volume_Å³": 11.7, "moment_μB": 0.0, "atoms_near": "Ni 0.16 -1.65 1.57; Ni 1.97 -0.10 1.42; W -2.00 0.34 -1.42; Ni 0.95 -2.21 -0.68; Ni 0.62 2.00 1.37; Ni 2.17 0.63 -1.09; W 0.11 2.20 -1.37; W -1.96 1.69 0.92; Ni -2.47 -0.80 0.96; W -1.49 -2.27 -0.83; Ni 0.40 0.03 -2.89; Ni -0.04 0.74 3.17"}, "moving_most_across_the_top": "Ni, 2.3 Å from the guest", "at_the_end": {"neighbours": {"Ni": {"count": 6, "shortest_Å": 2.36, "mean_Å": 2.48}, "W": {"count": 6, "shortest_Å": 2.61, "mean_Å": 2.81}}, "charge_e": -0.16, "volume_Å³": 11.4, "moment_μB": 0.0}, "jump_Å": 2.46, "neighbours_left_behind": 6, "other_atoms_that_moved_over_1_Å": ["Ni 2.5", "Ni 2.4"], "band": [[0.0, 0.0], [0.2, 0.2], [0.4, 0.69], [0.7, 1.37], [1.1, 1.67], [1.4, 1.75], [1.6, 1.63], [1.7, 1.05], [2.0, 0.53], [2.3, 0.11], [2.5, -0.07]], "other_bands'_tops_eV": ["1.80", "3.29", "3.83", "2.94 (unfinished)"], "moved_with_spin": false, "rise_in_the_cell's_pressure_from_start_to_top_GPa": 1.0}}, {"cell": 3, "solution_energy_eV": {"r²SCAN": 1.15, "PBEsol": 1.15, "RPBE": 1.12}, "barrier_eV": {"r²SCAN": 0.95, "PBEsol": 1.0, "RPBE": 0.91}, "top_over_the_element_eV": {"r²SCAN": 2.1, "PBEsol": 2.15, "RPBE": 2.04}, "end_over_start_eV": {"r²SCAN": 0.17, "PBEsol": 0.22, "RPBE": 0.16}, "log10_of_the_hop's_rate_per_s": {"100 °C": {"r²SCAN": 0.0, "PBEsol": -0.6, "RPBE": 0.5, "spread": 1.1}, "400 °C": {"r²SCAN": 6.0, "PBEsol": 5.7, "RPBE": 6.3, "spread": 0.6}}, "in_r²SCAN": {"start's_distance_from_the_void_Å": 0.6, "at_the_start": {"neighbours": {"Ni": {"count": 5, "shortest_Å": 2.22, "mean_Å": 2.29}, "W": {"count": 5, "shortest_Å": 2.38, "mean_Å": 2.72}}, "charge_e": -0.33, "volume_Å³": 10.8, "moment_μB": 0.0, "atoms_near": "Ni 1.22 -0.58 1.76; Ni -0.79 0.92 1.90; Ni -1.99 0.14 -1.12; Ni -0.62 2.21 -0.38; Ni 2.15 0.04 -0.96; W 0.13 -2.02 -1.25; W 1.53 1.88 0.98; W 0.04 0.96 -2.45; W -2.21 -0.99 1.12; Ni -0.31 -2.60 1.71; W 2.26 -2.36 0.57; Ni -2.76 1.80 0.70; Ni -2.42 -2.28 -1.08"}, "host_atoms_displaced_over_1_Å_at_the_start": {}, "rise_in_the_cell's_pressure_on_insertion_GPa": 2.68, "estimated_change_at_a_relaxed_volume_eV": {"solution_energy": -0.11, "barrier": -0.02}, "at_the_top": {"neighbours": {"Ni": {"count": 6, "shortest_Å": 2.23, "mean_Å": 2.59}, "W": {"count": 6, "shortest_Å": 2.42, "mean_Å": 2.74}}, "charge_e": -0.21, "volume_Å³": 11.2, "moment_μB": 0.0, "atoms_near": "Ni 2.23 0.02 -0.06; Ni -0.06 -0.71 2.28; W -1.05 1.09 -1.89; W -0.95 -2.26 -0.06; Ni -2.52 -0.14 -0.19; Ni -1.57 1.97 0.38; W 0.52 1.81 1.79; W 1.07 2.51 -0.76; W 1.55 -2.24 -0.95; Ni 1.50 0.26 -2.46; Ni -0.23 -1.34 -2.58; Ni 2.27 0.12 2.18; Ni -1.84 0.72 2.52; W 1.29 -2.49 1.63"}, "moving_most_across_the_top": "Ni, 4.2 Å from the guest", "at_the_end": {"neighbours": {"Ni": {"count": 4, "shortest_Å": 2.42, "mean_Å": 2.5}, "W": {"count": 7, "shortest_Å": 2.6, "mean_Å": 2.7}}, "charge_e": -0.28, "volume_Å³": 11.6, "moment_μB": 0.0}, "jump_Å": 2.25, "neighbours_left_behind": 4, "other_atoms_that_moved_over_1_Å": ["Ni 2.5", "Ni 2.4", "Ni 1.0"], "band": [[0.0, 0.0], [0.2, 0.14], [0.6, 0.52], [1.1, 0.87], [1.4, 0.93], [1.6, 0.84], [1.8, 0.8], [2.0, 0.6], [2.2, 0.42], [2.3, 0.32], [2.2, 0.23]], "other_bands'_tops_eV": ["1.50", "1.74", "1.09 (unfinished)", "1.15 (unfinished)", "1.64 (unfinished)"], "moved_with_spin": false, "rise_in_the_cell's_pressure_from_start_to_top_GPa": 0.23}}, {"cell": 3, "took_the_site_of_a_host_atom": "Ni", "solution_energy_eV": {"r²SCAN": 0.77, "PBEsol": 0.82, "RPBE": 0.82}, "barrier_eV": {"r²SCAN": 1.02, "PBEsol": 0.99, "RPBE": 0.94}, "top_over_the_element_eV": {"r²SCAN": 1.79, "PBEsol": 1.81, "RPBE": 1.76}, "end_over_start_eV": {"r²SCAN": 0.73, "PBEsol": 0.71, "RPBE": 0.53}, "log10_of_the_hop's_rate_per_s": {"100 °C": {"r²SCAN": -0.8, "PBEsol": -0.5, "RPBE": 0.2, "spread": 1.0}, "400 °C": {"r²SCAN": 5.5, "PBEsol": 5.7, "RPBE": 6.1, "spread": 0.6}}, "in_r²SCAN": {"start's_distance_from_the_void_Å": 1.6, "at_the_start": {"neighbours": {"Ni": {"count": 8, "shortest_Å": 2.48, "mean_Å": 2.65}, "W": {"count": 6, "shortest_Å": 2.71, "mean_Å": 2.88}}, "charge_e": -0.04, "volume_Å³": 11.7, "moment_μB": 0.0, "atoms_near": "Ni -1.79 1.58 -0.68; Ni 0.01 -1.74 -1.85; Ni 0.00 0.61 2.49; Ni 2.09 0.52 1.41; Ni 0.49 1.94 -1.65; W 0.91 -1.63 1.97; W -2.31 -1.37 -0.64; Ni -1.18 0.14 -2.51; W 2.31 -1.41 -0.64; W 0.40 2.68 0.68; Ni -0.10 -2.81 0.24; Ni 1.37 0.12 -2.53; W -1.94 -1.08 2.00; Ni -2.02 1.51 1.71; W 2.91 1.19 -0.76"}, "host_atoms_displaced_over_1_Å_at_the_start": {"Ni": 2}, "rise_in_the_cell's_pressure_on_insertion_GPa": 2.54, "estimated_change_at_a_relaxed_volume_eV": {"solution_energy": -0.1, "barrier": -0.02}, "at_the_top": {"neighbours": {"Ni": {"count": 6, "shortest_Å": 2.23, "mean_Å": 2.53}, "W": {"count": 5, "shortest_Å": 2.45, "mean_Å": 2.69}}, "charge_e": -0.34, "volume_Å³": 11.4, "moment_μB": 0.0}, "moving_most_across_the_top": "W, 2.4 Å from the guest", "at_the_end": {"neighbours": {"Ni": {"count": 6, "shortest_Å": 2.37, "mean_Å": 2.62}, "W": {"count": 6, "shortest_Å": 2.49, "mean_Å": 2.74}}, "charge_e": -0.16, "volume_Å³": 11.6, "moment_μB": 0.0}, "jump_Å": 2.61, "neighbours_left_behind": 9, "other_atoms_that_moved_over_1_Å": ["Ni 2.5", "W 2.2", "Ni 2.0", "Ni 1.7", "W 1.1", "Ni 1.1", "Ni 1.0"], "band": [[0.0, 0.0], [0.4, 0.32], [0.6, 0.58], [1.0, 0.85], [1.3, 0.95], [1.6, 1.09], [1.8, 1.12], [2.1], [2.3, 1.02], [2.5, 0.85], [2.6, 0.76]], "other_bands'_tops_eV": ["1.29", "1.29", "1.93 (unfinished)", "1.96 (unfinished)", "1.97 (unfinished)"], "moved_with_spin": false, "rise_in_the_cell's_pressure_from_start_to_top_GPa": 0.28}}], "run_times": ["a search for paths on the learned potential PET-MAD-S 1.6 (101 atoms): 3,427 s on 16 vCPUs (Intel Xeon).", "r²SCAN relaxations and elastic bands in our DFT code, for a guest in a void, 12 runs (101 atoms): 46 to 107 s each on one H200.", "searches for saddles and their ends with a learned potential, and not DFT, 7 runs (101 atoms): 41 to 146 s each on one shared H100.", "searches for lower electronic states, and single points in r²SCAN, PBEsol and RPBE, in our DFT code, 7 runs (100 to 101 atoms): 46 to 139 s each on one H200.", "r²SCAN relaxations and elastic bands in our DFT code, for a guest in a void, 3 runs (101 atoms): 22 to 80 s each on one H100.", "a search for paths on the learned potential PET-MAD-S 1.6 (101 atoms): 3,339 s on 4 vCPUs (AMD EPYC).", "searches for lower electronic states, and single points in r²SCAN, PBEsol and RPBE, in our DFT code, 2 runs (100 to 101 atoms): 49 to 130 s each on one H100.", "r²SCAN relaxation of an element's crystal in our DFT code (1 atoms): 9 s on 8 vCPUs (AMD EPYC).", "PBEsol relaxation of an element's crystal in our DFT code (1 atoms): 7 s on 8 vCPUs (AMD EPYC).", "RPBE relaxation of an element's crystal in our DFT code (1 atoms): 8 s on 8 vCPUs (AMD EPYC)."]}